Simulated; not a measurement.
{"formula": "Pd3S2", "space_group": "R32", "property": "Raman spectrum", "method": {"name": "harmonic modes at Γ, from force constants by perturbation theory in r²SCAN", "program": "The DFT code, with our own scripts for the modes and their symmetries", "known_error": "In our tests on 8 metals, half of 23 measured Raman lines were met within 2.1%, but three were 13 to 15% off."}, "notes": ["Only a few kinds of bond are examined in naming a mode's motion, so it may also stretch others.", "The lines' areas aren't calculated.", "The k-points can move a metal's low modes far: in our tests a denser mesh raised one by half in one metal, and made a large imaginary one real in another."], "caution": "Some of these results are doubtful; see the notes after them.", "structure": {"cell": {"a": 6.17, "c": 7.815}, "sites": [["Pd", "9d", 0.7422, 0, 0], ["S", "6c", 0, 0, 0.2409]], "relaxed_in": "r²SCAN", "starting_structure": "a calculated one from the Alexandria database"}, "values": {"lines_allowed_by_symmetry": 6, "strongest_line_cm-1": null, "strongest_line_percent_of_area": null, "strongest_line_efficiency_1e-9_per_cm_per_sr": null, "total_efficiency_1e-9_per_cm_per_sr": null, "lines": [{"frequency_cm-1": 136, "symmetry": "E", "kinetic_energy_and_motion": "Pd 98%"}, {"frequency_cm-1": 165, "symmetry": "A1", "kinetic_energy_and_motion": "Pd 73%, S 27%"}, {"frequency_cm-1": 176, "symmetry": "E", "kinetic_energy_and_motion": "Pd 80%, S 20%"}, {"frequency_cm-1": 214, "symmetry": "E", "kinetic_energy_and_motion": "S 75%, Pd 25%; stretches Pd–S"}, {"frequency_cm-1": 265, "symmetry": "A1", "kinetic_energy_and_motion": "S 73%, Pd 27%; stretches Pd–S"}, {"frequency_cm-1": 283, "symmetry": "E", "kinetic_energy_and_motion": "S 86%; stretches Pd–S"}], "optical_modes_by_where_symmetry_allows_them": {"Raman": "2A1", "infrared": "2A2", "Raman and infrared": "4E"}}, "ground_state": {"method": "r²SCAN", "program": "dft", "energy_above_hull_meV_per_atom": 114, "magnetic_order": "none"}, "notes_on_the_results": {"notes": ["In r²SCAN the crystal has no gap, so any laser would be in resonance.", "A separate calculation of its harmonic spectrum, by frozen waves, found no imaginary mode at its own wavevectors."]}, "run_times": {"this_property": ["r²SCAN DFPT Γ-point phonons with their ground state (5 atoms, 1,024 k-points): 3.4 min on 16 vCPUs (Intel Xeon)."]}}